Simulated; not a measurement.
{"formula": "Ti3Nb3Ge2", "space_group": "R32", "property": "electric field gradients and quadrupole couplings", "method": {"name": "r²SCAN", "program": "dft", "known_error": "In our tests on 74 crystals, none a known magnet or with a U, 83 quadrupole couplings lay typically 10% from the measured ones, but small ones can be far off, and in four salts with nearly degenerate d orbitals Fe's Mössbauer splittings were mostly 1.6 to 3 times too large."}, "notes": ["The gradients are for atoms at rest. Vzz is the tensor's principal value of largest size. A coupling is the size of eQVzz/h, for the isotope's tabulated quadrupole moment Q (Stone, IAEA, INDC(NDS)-0833, 2021).", "The gradients are those of the magnetic state, whose order, uneven filling of the orbitals or slight distortion can give a site a gradient or an asymmetry that the structure's symmetry forbids. Where it makes a site's atoms differ, the largest is given. An NQR line leaves out the hyperfine field of that order, which would split it."], "caution": "Some of these results are doubtful; see the notes after them.", "structure": {"cell": {"a": 7.198, "c": 8.831}, "sites": [["Ti", "9d", 0.7452, 0, 0], ["Nb", "9e", 0.2478, 0, 0.5], ["Ge", "6c", 0, 0, 0.2493]], "relaxed_in": "r²SCAN", "starting_structure": "a guess, made by putting other elements into another crystal's structure, and relaxing or resizing it with learned potentials"}, "values": {"sites": {"Ti": {"Vzz_1e21_V_per_m2": -0.77, "asymmetry": 0.54, "isotope": "49Ti", "quadrupole_coupling_size_MHz": 4.61, "highest_NQR_line_MHz": 0.958}, "Nb": {"Vzz_1e21_V_per_m2": 11.5, "asymmetry": 0.06, "Vzz_axis": "towards a neighbouring Ti", "isotope": "93Nb", "quadrupole_coupling_size_MHz": 89.1, "highest_NQR_line_MHz": 14.8}, "Ge": {"Vzz_1e21_V_per_m2": 0.12, "asymmetry": 0.0, "isotope": "73Ge", "quadrupole_coupling_size_MHz": 0.576, "highest_NQR_line_MHz": 0.096}}}, "ground_state": {"method": "r²SCAN", "program": "dft", "energy_above_hull_meV_per_atom": 95, "magnetic_order": "ferromagnetic", "kind_of_order_is_decided_in_this_method": false}, "notes_on_the_results": {"notes": ["Among the atoms of Nb, Vzz lies along 3 different directions.", "By Löwdin's projections, Nb's d orbitals hold 4.51 electrons, and dxy + dx²−y² − (dxz + dyz)/2 − dz² is −0.19, with z along the axis of Vzz. These counts move charge from anions to cations, so they compare only between sites with like neighbours, and to about 0.03 electron. A positive imbalance makes Vzz more positive, but uneven p orbitals, which aren't counted, often outweigh it.", "At Ti and Ge, a coarser mesh of k-points may change the gradient by up to a quarter, or by 0.04 × 10²¹ V/m² where it is small.", "The remaining notes are on the crystal's structure and ground state.", "The magnetic order is undecided, since the lowest states are too close to rank with confidence. DFT often gives a metal weak moments that the real one lacks, so this one's may not be real."]}, "run_times": {"this_property": ["r²SCAN single point with electric field gradients, 2 runs (8 atoms, spin-polarised): 53 s (1,458 k-points) and 2.7 min (3,456 k-points) on 16 vCPUs (AMD EPYC).", "r²SCAN single point (8 atoms, 864 k-points, spin-polarised): 50 s on 16 vCPUs (Intel Xeon).", "Together these used 71 vCPU-minutes."]}}